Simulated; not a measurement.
{"material": "amorphous B₀.₈Dy₀.₂O₁.₅ on 4H-SiC", "family": "amorphous insulators on GaN and silicon carbide", "design": {"channel": "4H-SiC", "host": "B", "guest": "Dy", "share": 0.2, "nitrogen": 0}, "what": "one periodic stack of amorphous B₀.₈Dy₀.₂O₁.₅ and 4H-SiC(0001), with two interfaces", "formula": "Dy9B37C120H24O81Si120", "method": "Quenched from the melt with the learned potential PET-MAD, and partly relaxed in r²SCAN (our DFT code) with the channel's inner planes held. The barriers use this stack's line-up, HSE06 edges for the channel, and dielectric-dependent PBE0 edges for the vibrating glass. The channel is two mirrored halves, whose backs are capped with hydrogen and face each other across a gap.", "check_against_measurements": {"summary": "Barriers for holes were compared with 18 photoemission values from three groups, mostly of simple oxides on GaN. A change of insulator within one group's values was 0.63 eV off, against 1.03 eV for predicting no change, but among the metal oxides alone it was hardly better than predicting no change. Barriers for electrons failed the same check (1.6 eV off, no better than no change), and oxynitrides, the interface's own dipole and the other properties are unchecked.", "properties": {"barrier for holes": {"bar": "missed, with an error in a change of 0.63 eV, where 0.5 was allowed and predicting no change gives 1.03", "least_change_taken_as_resolved": "0.65 eV"}}, "failed": {"barrier for electrons": "an error in a change of 1.63 eV, against a bar of 0.50 and 1.60 for predicting no change"}}, "known_limit": "Against 12 measured cases on GaN and SiC, ten of this method's conduction edges were within about 0.8 eV, as often high as low. MgO's was about 3 eV too low, and that of an oxide of Al and Ti 1.5 eV too high. So a change in the barrier for electrons between insulators was no better than predicting none. Where our DFT code holds a lanthanide's 4f shell in the core, it uses pslibrary's PAW files with an added f projector. That projector was set by agreement with VASP, so a repeat in VASP isn't wholly independent.", "caveats": ["The learned potential treated Dy as Y. DFT has Dy with its 4f shell in the core, so the edges leave out any 4f levels.", "By our own rule, a cell is partly crystallised if its cations' strongest Bragg peak is over half a perfect crystal's. Glassy ones have 0.15 to 0.4 of it, and some lie between.", "The hybrid's gaps of these glasses can miss those of real films by about 2 eV either way. Silica's is 9.9 eV against a measured 8.9 (Afanas'ev and Stesmans, 2000), and MgO's barriers on GaN are 2.3 eV for holes and 0.1 for electrons, against a measured 1.2 and 2.8 (Supardan and colleagues, 2019)."], "quench_ps": 13.8, "partly_crystallised": false, "strongest_bragg_peak_of_the_cations": 0.123, "barriers_ev": {"electrons": 1.575, "holes": 3.805}, "r2scan_gap_at_one_k_point_ev": 2.94, "largest_force_left_ev_angstrom": 0.079, "structure_from_learned_potential": {"lattice_angstrom": [[9.228, 5.328, 0.0], [-9.228, 5.328, 0.0], [0.0, 0.0, 45.319]], "sites_fractional": [["Si", 0.0013, 0.4922, 0.6061], ["Si", 0.1646, 0.8247, 0.6028], ["Si", 0.0076, 0.9999, 0.6047], ["Si", 0.1623, 0.332, 0.6039], ["Si", 0.3328, 0.6659, 0.605], ["Si", 0.3305, 0.1651, 0.6039], ["Si", 0.4986, 0.4986, 0.6046], ["Si", 0.6689, 0.8289, 0.6051], ["Si", 0.5029, 0.0015, 0.6063], ["Si", 0.6677, 0.3344, 0.605], ["Si", 0.8306, 0.6681, 0.6049], ["Si", 0.8368, 0.1695, 0.6049], ["C", 0.1653, 0.66, 0.5903], ["C", 0.3329, 0.9977, 0.5916], ["C", 0.1672, 0.1676, 0.5902], ["C", 0.3314, 0.4987, 0.5911], ["C", 0.5022, 0.8334, 0.5922], ["C", 0.4985, 0.3306, 0.5911], ["C", 0.6649, 0.6638, 0.5898], ["C", 0.8371, 0.9997, 0.5926], ["C", 0.6684, 0.1665, 0.5911], ["C", 0.8367, 0.5021, 0.5925], ["C", 0.0002, 0.8315, 0.5904], ["C", 0.9989, 0.3307, 0.5892], ["Si", 0.166, 0.6646, 0.549], ["Si", 0.3337, 0.9999, 0.5494], ["Si", 0.1666, 0.167, 0.5488], ["Si", 0.3328, 0.5, 0.5493], ["Si", 0.5005, 0.8334, 0.5498], ["Si", 0.4996, 0.3327, 0.5493], ["Si", 0.6661, 0.666, 0.5489], ["Si", 0.8342, 0.0002, 0.5498], ["Si", 0.667, 0.1666, 0.5495], ["Si", 0.8343, 0.5006, 0.5499], ["Si", 0.9996, 0.8329, 0.549], ["Si", 0.9996, 0.3331, 0.5486], ["C", 0.1667, 0.5, 0.5354], ["C", 0.3333, 0.8333, 0.5354], ["C", 0.1667, 1.0, 0.5354], ["C", 0.3333, 0.3333, 0.5354], ["C", 0.5, 0.6667, 0.5354], ["C", 0.5, 0.1667, 0.5354], ["C", 0.6667, 0.5, 0.5354], ["C", 0.8333, 0.8333, 0.5354], ["C", 0.6667, 1.0, 0.5354], ["C", 0.8333, 0.3333, 0.5354], ["C", 0.0, 0.6667, 0.5354], ["C", 0.0, 0.1667, 0.5354], ["Si", 0.1667, 0.5, 0.4936], ["Si", 0.3333, 0.8333, 0.4936], ["Si", 0.1667, 1.0, 0.4936], ["Si", 0.3333, 0.3333, 0.4936], ["Si", 0.5, 0.6667, 0.4936], ["Si", 0.5, 0.1667, 0.4936], ["Si", 0.6667, 0.5, 0.4936], ["Si", 0.8333, 0.8333, 0.4936], ["Si", 0.6667, 1.0, 0.4936], ["Si", 0.8333, 0.3333, 0.4936], ["Si", 0.0, 0.6667, 0.4936], ["Si", 0.0, 0.1667, 0.4936], ["C", 0.1667, 0.6667, 0.4797], ["C", 0.3333, 0.0, 0.4797], ["C", 0.1667, 0.1667, 0.4797], ["C", 0.3333, 0.5, 0.4797], ["C", 0.5, 0.8333, 0.4797], ["C", 0.5, 0.3333, 0.4797], ["C", 0.6667, 0.6667, 0.4797], ["C", 0.8333, 0.0, 0.4797], ["C", 0.6667, 0.1667, 0.4797], ["C", 0.8333, 0.5, 0.4797], ["C", 0.0, 0.8333, 0.4797], ["C", 0.0, 0.3333, 0.4797], ["Si", 0.1667, 0.6667, 0.438], ["Si", 0.3333, 0.0, 0.438], ["Si", 0.1667, 0.1667, 0.438], ["Si", 0.3333, 0.5, 0.438], ["Si", 0.5, 0.8333, 0.438], ["Si", 0.5, 0.3333, 0.438], ["Si", 0.6667, 0.6667, 0.438], ["Si", 0.8333, 0.0, 0.438], ["Si", 0.6667, 0.1667, 0.438], ["Si", 0.8333, 0.5, 0.438], ["Si", 0.0, 0.8333, 0.438], ["Si", 0.0, 0.3333, 0.438], ["C", 1.0, 0.5, 0.4242], ["C", 0.1667, 0.8333, 0.4242], ["C", 0.0, 0.0, 0.4242], ["C", 0.1667, 0.3333, 0.4242], ["C", 0.3333, 0.6667, 0.4242], ["C", 0.3333, 0.1667, 0.4242], ["C", 0.5, 0.5, 0.4242], ["C", 0.6667, 0.8333, 0.4242], ["C", 0.5, 1.0, 0.4242], ["C", 0.6667, 0.3333, 0.4242], ["C", 0.8333, 0.6667, 0.4242], ["C", 0.8333, 0.1667, 0.4242], ["Si", 1.0, 0.5, 0.3825], ["Si", 0.1667, 0.8333, 0.3825], ["Si", 0.0, 0.0, 0.3825], ["Si", 0.1667, 0.3333, 0.3825], ["Si", 0.3333, 0.6667, 0.3825], ["Si", 0.3333, 0.1667, 0.3825], ["Si", 0.5, 0.5, 0.3825], ["Si", 0.6667, 0.8333, 0.3825], ["Si", 0.5, 1.0, 0.3825], ["Si", 0.6667, 0.3333, 0.3825], ["Si", 0.8333, 0.6667, 0.3825], ["Si", 0.8333, 0.1667, 0.3825], ["C", 0.1667, 0.6667, 0.3685], ["C", 0.3333, 0.0, 0.3685], ["C", 0.1667, 0.1667, 0.3685], ["C", 0.3333, 0.5, 0.3685], ["C", 0.5, 0.8333, 0.3685], ["C", 0.5, 0.3333, 0.3685], ["C", 0.6667, 0.6667, 0.3685], ["C", 0.8333, 0.0, 0.3685], ["C", 0.6667, 0.1667, 0.3685], ["C", 0.8333, 0.5, 0.3685], ["C", 0.0, 0.8333, 0.3685], ["C", 0.0, 0.3333, 0.3685], ["H", 0.1667, 0.6667, 0.3449], ["H", 0.3333, 0.0, 0.3449], ["H", 0.1667, 0.1667, 0.3449], ["H", 0.3333, 0.5, 0.3449], ["H", 0.5, 0.8333, 0.3449], ["H", 0.5, 0.3333, 0.3449], ["H", 0.6667, 0.6667, 0.3449], ["H", 0.8333, 0.0, 0.3449], ["H", 0.6667, 0.1667, 0.3449], ["H", 0.8333, 0.5, 0.3449], ["H", 0.0, 0.8333, 0.3449], ["H", 0.0, 0.3333, 0.3449], ["Si", 0.999, 0.5072, 0.9981], ["Si", 0.1617, 0.8385, 0.0028], ["Si", 0.9986, 0.9999, 0.0021], ["Si", 0.169, 0.3401, 0.9996], ["Si", 0.3308, 0.6656, 0.0008], ["Si", 0.3312, 0.1666, 0.0003], ["Si", 0.4982, 0.4985, 0.9982], ["Si", 0.6663, 0.8384, 0.9993], ["Si", 0.4874, 0.9942, 0.9981], ["Si", 0.6648, 0.334, 0.0006], ["Si", 0.8385, 0.6776, 0.9992], ["Si", 0.8254, 0.16, 0.9985], ["C", 0.1653, 0.6689, 0.0137], ["C", 0.3304, 0.0017, 0.0151], ["C", 0.1654, 0.172, 0.0135], ["C", 0.3334, 0.5015, 0.0143], ["C", 0.4972, 0.8328, 0.0133], ["C", 0.4991, 0.3344, 0.014], ["C", 0.6656, 0.6691, 0.0117], ["C", 0.8315, 0.0014, 0.0145], ["C", 0.6612, 0.1635, 0.0126], ["C", 0.833, 0.5046, 0.0127], ["C", 0.9974, 0.8356, 0.017], ["C", 0.9959, 0.3346, 0.0107], ["Si", 0.1663, 0.6667, 0.0555], ["Si", 0.3334, 0.0006, 0.0559], ["Si", 0.1668, 0.1681, 0.0554], ["Si", 0.3338, 0.5001, 0.0556], ["Si", 0.4995, 0.8333, 0.0551], ["Si", 0.4999, 0.3336, 0.0554], ["Si", 0.6665, 0.6672, 0.0545], ["Si", 0.8327, 0.0001, 0.0557], ["Si", 0.6652, 0.1654, 0.0548], ["Si", 0.8337, 0.5013, 0.055], ["Si", 0.9992, 0.8334, 0.0569], ["Si", 0.999, 0.3334, 0.0545], ["C", 0.1667, 0.5, 0.0693], ["C", 0.3333, 0.8333, 0.0693], ["C", 0.1667, 1.0, 0.0693], ["C", 0.3333, 0.3333, 0.0693], ["C", 0.5, 0.6667, 0.0693], ["C", 0.5, 0.1667, 0.0693], ["C", 0.6667, 0.5, 0.0693], ["C", 0.8333, 0.8333, 0.0693], ["C", 0.6667, 1.0, 0.0693], ["C", 0.8333, 0.3333, 0.0693], ["C", 0.0, 0.6667, 0.0693], ["C", 0.0, 0.1667, 0.0693], ["Si", 0.1667, 0.5, 0.1111], ["Si", 0.3333, 0.8333, 0.1111], ["Si", 0.1667, 1.0, 0.1111], ["Si", 0.3333, 0.3333, 0.1111], ["Si", 0.5, 0.6667, 0.1111], ["Si", 0.5, 0.1667, 0.1111], ["Si", 0.6667, 0.5, 0.1111], ["Si", 0.8333, 0.8333, 0.1111], ["Si", 0.6667, 1.0, 0.1111], ["Si", 0.8333, 0.3333, 0.1111], ["Si", 0.0, 0.6667, 0.1111], ["Si", 0.0, 0.1667, 0.1111], ["C", 0.1667, 0.6667, 0.125], ["C", 0.3333, 0.0, 0.125], ["C", 0.1667, 0.1667, 0.125], ["C", 0.3333, 0.5, 0.125], ["C", 0.5, 0.8333, 0.125], ["C", 0.5, 0.3333, 0.125], ["C", 0.6667, 0.6667, 0.125], ["C", 0.8333, 0.0, 0.125], ["C", 0.6667, 0.1667, 0.125], ["C", 0.8333, 0.5, 0.125], ["C", 0.0, 0.8333, 0.125], ["C", 0.0, 0.3333, 0.125], ["Si", 0.1667, 0.6667, 0.1667], ["Si", 0.3333, 0.0, 0.1667], ["Si", 0.1667, 0.1667, 0.1667], ["Si", 0.3333, 0.5, 0.1667], ["Si", 0.5, 0.8333, 0.1667], ["Si", 0.5, 0.3333, 0.1667], ["Si", 0.6667, 0.6667, 0.1667], ["Si", 0.8333, 0.0, 0.1667], ["Si", 0.6667, 0.1667, 0.1667], ["Si", 0.8333, 0.5, 0.1667], ["Si", 0.0, 0.8333, 0.1667], ["Si", 0.0, 0.3333, 0.1667], ["C", 1.0, 0.5, 0.1804], ["C", 0.1667, 0.8333, 0.1804], ["C", 0.0, 0.0, 0.1804], ["C", 0.1667, 0.3333, 0.1804], ["C", 0.3333, 0.6667, 0.1804], ["C", 0.3333, 0.1667, 0.1804], ["C", 0.5, 0.5, 0.1804], ["C", 0.6667, 0.8333, 0.1804], ["C", 0.5, 1.0, 0.1804], ["C", 0.6667, 0.3333, 0.1804], ["C", 0.8333, 0.6667, 0.1804], ["C", 0.8333, 0.1667, 0.1804], ["Si", 1.0, 0.5, 0.2222], ["Si", 0.1667, 0.8333, 0.2222], ["Si", 0.0, 0.0, 0.2222], ["Si", 0.1667, 0.3333, 0.2222], ["Si", 0.3333, 0.6667, 0.2222], ["Si", 0.3333, 0.1667, 0.2222], ["Si", 0.5, 0.5, 0.2222], ["Si", 0.6667, 0.8333, 0.2222], ["Si", 0.5, 1.0, 0.2222], ["Si", 0.6667, 0.3333, 0.2222], ["Si", 0.8333, 0.6667, 0.2222], ["Si", 0.8333, 0.1667, 0.2222], ["C", 0.1667, 0.6667, 0.2361], ["C", 0.3333, 0.0, 0.2361], ["C", 0.1667, 0.1667, 0.2361], ["C", 0.3333, 0.5, 0.2361], ["C", 0.5, 0.8333, 0.2361], ["C", 0.5, 0.3333, 0.2361], ["C", 0.6667, 0.6667, 0.2361], ["C", 0.8333, 0.0, 0.2361], ["C", 0.6667, 0.1667, 0.2361], ["C", 0.8333, 0.5, 0.2361], ["C", 0.0, 0.8333, 0.2361], ["C", 0.0, 0.3333, 0.2361], ["H", 0.1667, 0.6667, 0.2598], ["H", 0.3333, 0.0, 0.2598], ["H", 0.1667, 0.1667, 0.2598], ["H", 0.3333, 0.5, 0.2598], ["H", 0.5, 0.8333, 0.2598], ["H", 0.5, 0.3333, 0.2598], ["H", 0.6667, 0.6667, 0.2598], ["H", 0.8333, 0.0, 0.2598], ["H", 0.6667, 0.1667, 0.2598], ["H", 0.8333, 0.5, 0.2598], ["H", 0.0, 0.8333, 0.2598], ["H", 0.0, 0.3333, 0.2598], ["O", 0.5071, 0.3353, 0.7426], ["O", 0.7643, 0.8499, 0.813], ["O", 0.3253, 0.1615, 0.965], ["O", 0.6246, 0.2094, 0.7253], ["O", 0.995, 0.6387, 0.7505], ["O", 0.4209, 0.0485, 0.8186], ["B", 0.6259, 0.9974, 0.8958], ["Dy", 0.2825, 0.8892, 0.9296], ["O", 0.5909, 0.3649, 0.919], ["B", 0.7728, 0.6429, 0.8685], ["B", 0.9998, 0.7766, 0.9038], ["O", 0.3626, 0.6577, 0.7384], ["B", 0.2328, 0.4303, 0.8326], ["O", 0.8884, 0.6611, 0.7048], ["O", 0.7268, 0.4817, 0.8743], ["O", 0.8211, 0.6907, 0.6406], ["B", 0.7236, 0.5323, 0.8103], ["O", 0.3664, 0.9078, 0.7736], ["O", 0.4129, 0.4532, 0.7709], ["O", 0.9966, 0.9785, 0.9669], ["B", 0.9056, 0.5823, 0.7257], ["O", 0.0398, 0.6698, 0.9177], ["O", 0.5618, 0.232, 0.8751], ["B", 0.9836, 0.3972, 0.8397], ["O", 0.8273, 0.4353, 0.721], ["O", 0.9701, 0.0395, 0.783], ["O", 0.5098, 0.0194, 0.9029], ["O", 0.2692, 0.9969, 0.7357], ["O", 0.1234, 0.8516, 0.8804], ["B", 0.5929, 0.3739, 0.8869], ["O", 0.1378, 0.847, 0.9676], ["Dy", 0.5633, 0.7953, 0.836], ["O", 0.6688, 0.3351, 0.9648], ["O", 0.2999, 0.1532, 0.6411], ["O", 0.4888, 0.2608, 0.6915], ["B", 0.2073, 0.8415, 0.666], ["O", 0.3471, 0.7793, 0.8182], ["Dy", 0.3533, 0.3574, 0.6727], ["O", 0.6435, 0.9834, 0.8663], ["O", 0.6862, 0.8191, 0.6409], ["O", 0.5113, 0.0137, 0.642], ["B", 0.9829, 0.3143, 0.7531], ["O", 0.7214, 0.4006, 0.8232], ["B", 0.765, 0.3049, 0.7354], ["B", 0.762, 0.7626, 0.6553], ["O", 0.5806, 0.9689, 0.8059], ["O", 0.3588, 0.5104, 0.8165], ["O", 0.0794, 0.4231, 0.7688], ["B", 0.3694, 0.5822, 0.7166], ["O", 0.1487, 0.2013, 0.6969], ["B", 0.8663, 0.9449, 0.7976], ["O", 0.1373, 0.3227, 0.6404], ["B", 0.0049, 0.3264, 0.6521], ["O", 0.1971, 0.313, 0.8493], ["B", 0.4302, 0.9292, 0.8036], ["B", 0.8086, 0.4881, 0.8472], ["O", 0.0366, 0.8848, 0.925], ["B", 0.1469, 0.9625, 0.8613], ["Dy", 0.2249, 0.6519, 0.773], ["B", 0.3272, 0.6144, 0.8969], ["O", 0.287, 0.712, 0.8928], ["O", 0.4139, 0.6022, 0.8747], ["B", 0.0556, 0.2509, 0.7029], ["O", 0.4537, 0.9663, 0.9634], ["B", 0.9621, 0.5526, 0.9356], ["O", 0.6676, 0.3369, 0.6403], ["B", 0.869, 0.781, 0.7059], ["O", 0.8952, 0.2628, 0.8329], ["B", 0.473, 0.1223, 0.8948], ["B", 0.3002, 0.9851, 0.7634], ["B", 0.5327, 0.268, 0.7191], ["Dy", 0.1519, 0.7124, 0.8463], ["B", 0.7024, 0.3827, 0.937], ["O", 0.4828, 0.4835, 0.9628], ["O", 0.3071, 0.1948, 0.8258], ["O", 0.0422, 0.9968, 0.6408], ["Dy", 0.6586, 0.1625, 0.8334], ["O", 0.3536, 0.1089, 0.907], ["O", 0.4192, 0.4777, 0.7191], ["O", 0.2595, 0.7665, 0.6819], ["O", 0.2906, 0.5114, 0.9196], ["Dy", 0.1057, 0.0623, 0.7422], ["O", 0.3285, 0.5801, 0.6873], ["B", 0.4558, 0.4842, 0.7995], ["O", 0.195, 0.9584, 0.6757], ["O", 0.1581, 0.799, 0.6381], ["Dy", 0.3575, 0.3076, 0.9319], ["O", 0.0245, 0.2392, 0.7333], ["O", 0.8691, 0.7311, 0.889], ["O", 0.8744, 0.714, 0.9638], ["O", 0.5851, 0.5229, 0.8113], ["O", 0.1933, 0.374, 0.9622], ["O", 0.8593, 0.1975, 0.6413], ["O", 0.3134, 0.6413, 0.9639], ["O", 0.8325, 0.2605, 0.754], ["B", 0.9456, 0.6274, 0.78], ["O", 0.248, 0.0444, 0.7843], ["B", 0.2201, 0.198, 0.8468], ["O", 0.1783, 0.9354, 0.8334], ["B", 0.7243, 0.9938, 0.9482], ["O", 0.8022, 0.1267, 0.9622], ["O", 0.33, 0.6711, 0.6408], ["O", 0.4765, 0.4143, 0.8824], ["O", 0.998, 0.3097, 0.6842], ["O", 0.6722, 0.8653, 0.9632], ["B", 0.266, 0.513, 0.9498], ["B", 0.4514, 0.4251, 0.7443], ["B", 0.3029, 0.6751, 0.6698], ["O", 0.9251, 0.8793, 0.7271], ["O", 0.8018, 0.5816, 0.7838], ["O", 0.7814, 0.7899, 0.6846], ["O", 0.9419, 0.4901, 0.8533], ["O", 0.706, 0.9878, 0.9177], ["O", 0.4898, 0.4933, 0.6399], ["O", 0.0498, 0.663, 0.8004], ["B", 0.173, 0.0334, 0.6533], ["O", 0.013, 0.5298, 0.962], ["O", 0.0098, 0.4595, 0.6415], ["Dy", 0.6476, 0.1862, 0.67], ["O", 0.8346, 0.4436, 0.9246], ["B", 0.0006, 0.8558, 0.9551], ["B", 0.5123, 0.5521, 0.8754], ["B", 0.2905, 0.0594, 0.8149], ["O", 0.1468, 0.0875, 0.8671], ["O", 0.6451, 0.6585, 0.8663], ["O", 0.1374, 0.4834, 0.8342], ["O", 0.8284, 0.6322, 0.8379]]}, "structure_after_r2scan": {"lattice_angstrom": [[9.228, 5.328, 0.0], [-9.228, 5.328, 0.0], [0.0, 0.0, 45.319]], "sites_fractional": [["Si", 0.0024, 0.4925, 0.6061], ["Si", 0.1654, 0.8247, 0.6029], ["Si", 0.0084, 0.9995, 0.6046], ["Si", 0.1636, 0.3318, 0.6037], ["Si", 0.334, 0.6658, 0.605], ["Si", 0.3314, 0.1647, 0.6038], ["Si", 0.5, 0.499, 0.6044], ["Si", 0.6704, 0.8289, 0.6052], ["Si", 0.5034, 0.0007, 0.6062], ["Si", 0.6682, 0.3342, 0.605], ["Si", 0.8319, 0.6678, 0.6048], ["Si", 0.838, 0.1693, 0.6047], ["C", 0.1666, 0.6604, 0.5904], ["C", 0.3335, 0.9975, 0.5917], ["C", 0.1681, 0.1674, 0.5902], ["C", 0.3324, 0.4989, 0.5912], ["C", 0.5033, 0.8329, 0.5924], ["C", 0.4993, 0.3306, 0.5911], ["C", 0.6661, 0.6639, 0.5899], ["C", 0.8378, 0.9996, 0.5927], ["C", 0.6691, 0.1663, 0.5912], ["C", 0.8374, 0.5017, 0.5926], ["C", 0.0011, 0.8311, 0.5905], ["C", 1.0, 0.3308, 0.5892], ["Si", 0.1661, 0.6645, 0.5491], ["Si", 0.3338, 0.9998, 0.5494], ["Si", 0.1667, 0.1669, 0.5488], ["Si", 0.3328, 0.4999, 0.5493], ["Si", 0.5007, 0.8332, 0.5499], ["Si", 0.4996, 0.3326, 0.5493], ["Si", 0.6663, 0.666, 0.5489], ["Si", 0.8344, 0.0001, 0.5498], ["Si", 0.6672, 0.1665, 0.5495], ["Si", 0.8346, 0.5006, 0.5499], ["Si", 0.9997, 0.8327, 0.549], ["Si", 0.9998, 0.3331, 0.5486], ["C", 0.1667, 0.5, 0.5354], ["C", 0.3333, 0.8333, 0.5354], ["C", 0.1667, 1.0, 0.5354], ["C", 0.3333, 0.3333, 0.5354], ["C", 0.5, 0.6667, 0.5354], ["C", 0.5, 0.1667, 0.5354], ["C", 0.6667, 0.5, 0.5354], ["C", 0.8333, 0.8333, 0.5354], ["C", 0.6667, 1.0, 0.5354], ["C", 0.8333, 0.3333, 0.5354], ["C", 0.0, 0.6667, 0.5354], ["C", 0.0, 0.1667, 0.5354], ["Si", 0.1667, 0.5, 0.4936], ["Si", 0.3333, 0.8333, 0.4936], ["Si", 0.1667, 1.0, 0.4936], ["Si", 0.3333, 0.3333, 0.4936], ["Si", 0.5, 0.6667, 0.4936], ["Si", 0.5, 0.1667, 0.4936], ["Si", 0.6667, 0.5, 0.4936], ["Si", 0.8333, 0.8333, 0.4936], ["Si", 0.6667, 1.0, 0.4936], ["Si", 0.8333, 0.3333, 0.4936], ["Si", 0.0, 0.6667, 0.4936], ["Si", 0.0, 0.1667, 0.4936], ["C", 0.1667, 0.6667, 0.4797], ["C", 0.3333, 0.0, 0.4797], ["C", 0.1667, 0.1667, 0.4797], ["C", 0.3333, 0.5, 0.4797], ["C", 0.5, 0.8333, 0.4797], ["C", 0.5, 0.3333, 0.4797], ["C", 0.6667, 0.6667, 0.4797], ["C", 0.8333, 0.0, 0.4797], ["C", 0.6667, 0.1667, 0.4797], ["C", 0.8333, 0.5, 0.4797], ["C", 0.0, 0.8333, 0.4797], ["C", 0.0, 0.3333, 0.4797], ["Si", 0.1667, 0.6667, 0.438], ["Si", 0.3333, 0.0, 0.438], ["Si", 0.1667, 0.1667, 0.438], ["Si", 0.3333, 0.5, 0.438], ["Si", 0.5, 0.8333, 0.438], ["Si", 0.5, 0.3333, 0.438], ["Si", 0.6667, 0.6667, 0.438], ["Si", 0.8333, 0.0, 0.438], ["Si", 0.6667, 0.1667, 0.438], ["Si", 0.8333, 0.5, 0.438], ["Si", 0.0, 0.8333, 0.438], ["Si", 0.0, 0.3333, 0.438], ["C", 1.0, 0.5, 0.4242], ["C", 0.1667, 0.8333, 0.4242], ["C", 0.0, 0.0, 0.4242], ["C", 0.1667, 0.3333, 0.4242], ["C", 0.3333, 0.6667, 0.4242], ["C", 0.3333, 0.1667, 0.4242], ["C", 0.5, 0.5, 0.4242], ["C", 0.6667, 0.8333, 0.4242], ["C", 0.5, 1.0, 0.4242], ["C", 0.6667, 0.3333, 0.4242], ["C", 0.8333, 0.6667, 0.4242], ["C", 0.8333, 0.1667, 0.4242], ["Si", 1.0, 0.5, 0.3825], ["Si", 0.1667, 0.8333, 0.3825], ["Si", 0.0, 0.0, 0.3825], ["Si", 0.1667, 0.3333, 0.3825], ["Si", 0.3333, 0.6667, 0.3825], ["Si", 0.3333, 0.1667, 0.3825], ["Si", 0.5, 0.5, 0.3825], ["Si", 0.6667, 0.8333, 0.3825], ["Si", 0.5, 1.0, 0.3825], ["Si", 0.6667, 0.3333, 0.3825], ["Si", 0.8333, 0.6667, 0.3825], ["Si", 0.8333, 0.1667, 0.3825], ["C", 0.1667, 0.6667, 0.3685], ["C", 0.3333, 0.0, 0.3685], ["C", 0.1667, 0.1667, 0.3685], ["C", 0.3333, 0.5, 0.3685], ["C", 0.5, 0.8333, 0.3685], ["C", 0.5, 0.3333, 0.3685], ["C", 0.6667, 0.6667, 0.3685], ["C", 0.8333, 0.0, 0.3685], ["C", 0.6667, 0.1667, 0.3685], ["C", 0.8333, 0.5, 0.3685], ["C", 0.0, 0.8333, 0.3685], ["C", 0.0, 0.3333, 0.3685], ["H", 0.1667, 0.6667, 0.3449], ["H", 0.3333, 0.0, 0.3449], ["H", 0.1667, 0.1667, 0.3449], ["H", 0.3333, 0.5, 0.3449], ["H", 0.5, 0.8333, 0.3449], ["H", 0.5, 0.3333, 0.3449], ["H", 0.6667, 0.6667, 0.3449], ["H", 0.8333, 0.0, 0.3449], ["H", 0.6667, 0.1667, 0.3449], ["H", 0.8333, 0.5, 0.3449], ["H", 0.0, 0.8333, 0.3449], ["H", 0.0, 0.3333, 0.3449], ["Si", 0.9992, 0.5063, 0.9984], ["Si", 0.162, 0.8375, 0.0034], ["Si", 0.9984, 0.9995, 0.0022], ["Si", 0.1692, 0.3398, 0.9996], ["Si", 0.3311, 0.6656, 0.0009], ["Si", 0.3316, 0.1656, 0.0], ["Si", 0.499, 0.4985, 0.9984], ["Si", 0.6664, 0.8383, 0.9994], ["Si", 0.4883, 0.9944, 0.9985], ["Si", 0.6654, 0.3339, 0.0005], ["Si", 0.8387, 0.6767, 0.9992], ["Si", 0.826, 0.1603, 0.9988], ["C", 0.1656, 0.6684, 0.0138], ["C", 0.3309, 0.0014, 0.0151], ["C", 0.1659, 0.1715, 0.0132], ["C", 0.334, 0.5015, 0.0142], ["C", 0.4976, 0.8327, 0.0133], ["C", 0.4995, 0.3338, 0.0138], ["C", 0.6661, 0.6691, 0.0116], ["C", 0.832, 0.0014, 0.0145], ["C", 0.6619, 0.164, 0.0125], ["C", 0.8331, 0.504, 0.0127], ["C", 0.9974, 0.8351, 0.017], ["C", 0.9966, 0.3343, 0.0106], ["Si", 0.1664, 0.6667, 0.0556], ["Si", 0.3335, 0.0007, 0.056], ["Si", 0.1668, 0.168, 0.0553], ["Si", 0.3339, 0.5001, 0.0556], ["Si", 0.4995, 0.8331, 0.0552], ["Si", 0.4998, 0.3333, 0.0553], ["Si", 0.6666, 0.6671, 0.0546], ["Si", 0.8328, 0.0, 0.0557], ["Si", 0.6652, 0.1654, 0.0549], ["Si", 0.8336, 0.5013, 0.055], ["Si", 0.9991, 0.8333, 0.0569], ["Si", 0.999, 0.3331, 0.0545], ["C", 0.1667, 0.5, 0.0693], ["C", 0.3333, 0.8333, 0.0693], ["C", 0.1667, 1.0, 0.0693], ["C", 0.3333, 0.3333, 0.0693], ["C", 0.5, 0.6667, 0.0693], ["C", 0.5, 0.1667, 0.0693], ["C", 0.6667, 0.5, 0.0693], ["C", 0.8333, 0.8333, 0.0693], ["C", 0.6667, 1.0, 0.0693], ["C", 0.8333, 0.3333, 0.0693], ["C", 0.0, 0.6667, 0.0693], ["C", 0.0, 0.1667, 0.0693], ["Si", 0.1667, 0.5, 0.1111], ["Si", 0.3333, 0.8333, 0.1111], ["Si", 0.1667, 1.0, 0.1111], ["Si", 0.3333, 0.3333, 0.1111], ["Si", 0.5, 0.6667, 0.1111], ["Si", 0.5, 0.1667, 0.1111], ["Si", 0.6667, 0.5, 0.1111], ["Si", 0.8333, 0.8333, 0.1111], ["Si", 0.6667, 1.0, 0.1111], ["Si", 0.8333, 0.3333, 0.1111], ["Si", 0.0, 0.6667, 0.1111], ["Si", 0.0, 0.1667, 0.1111], ["C", 0.1667, 0.6667, 0.125], ["C", 0.3333, 0.0, 0.125], ["C", 0.1667, 0.1667, 0.125], ["C", 0.3333, 0.5, 0.125], ["C", 0.5, 0.8333, 0.125], ["C", 0.5, 0.3333, 0.125], ["C", 0.6667, 0.6667, 0.125], ["C", 0.8333, 0.0, 0.125], ["C", 0.6667, 0.1667, 0.125], ["C", 0.8333, 0.5, 0.125], ["C", 0.0, 0.8333, 0.125], ["C", 0.0, 0.3333, 0.125], ["Si", 0.1667, 0.6667, 0.1667], ["Si", 0.3333, 0.0, 0.1667], ["Si", 0.1667, 0.1667, 0.1667], ["Si", 0.3333, 0.5, 0.1667], ["Si", 0.5, 0.8333, 0.1667], ["Si", 0.5, 0.3333, 0.1667], ["Si", 0.6667, 0.6667, 0.1667], ["Si", 0.8333, 0.0, 0.1667], ["Si", 0.6667, 0.1667, 0.1667], ["Si", 0.8333, 0.5, 0.1667], ["Si", 0.0, 0.8333, 0.1667], ["Si", 0.0, 0.3333, 0.1667], ["C", 1.0, 0.5, 0.1804], ["C", 0.1667, 0.8333, 0.1804], ["C", 0.0, 0.0, 0.1804], ["C", 0.1667, 0.3333, 0.1804], ["C", 0.3333, 0.6667, 0.1804], ["C", 0.3333, 0.1667, 0.1804], ["C", 0.5, 0.5, 0.1804], ["C", 0.6667, 0.8333, 0.1804], ["C", 0.5, 1.0, 0.1804], ["C", 0.6667, 0.3333, 0.1804], ["C", 0.8333, 0.6667, 0.1804], ["C", 0.8333, 0.1667, 0.1804], ["Si", 1.0, 0.5, 0.2222], ["Si", 0.1667, 0.8333, 0.2222], ["Si", 0.0, 0.0, 0.2222], ["Si", 0.1667, 0.3333, 0.2222], ["Si", 0.3333, 0.6667, 0.2222], ["Si", 0.3333, 0.1667, 0.2222], ["Si", 0.5, 0.5, 0.2222], ["Si", 0.6667, 0.8333, 0.2222], ["Si", 0.5, 1.0, 0.2222], ["Si", 0.6667, 0.3333, 0.2222], ["Si", 0.8333, 0.6667, 0.2222], ["Si", 0.8333, 0.1667, 0.2222], ["C", 0.1667, 0.6667, 0.2361], ["C", 0.3333, 0.0, 0.2361], ["C", 0.1667, 0.1667, 0.2361], ["C", 0.3333, 0.5, 0.2361], ["C", 0.5, 0.8333, 0.2361], ["C", 0.5, 0.3333, 0.2361], ["C", 0.6667, 0.6667, 0.2361], ["C", 0.8333, 0.0, 0.2361], ["C", 0.6667, 0.1667, 0.2361], ["C", 0.8333, 0.5, 0.2361], ["C", 0.0, 0.8333, 0.2361], ["C", 0.0, 0.3333, 0.2361], ["H", 0.1667, 0.6667, 0.2598], ["H", 0.3333, 0.0, 0.2598], ["H", 0.1667, 0.1667, 0.2598], ["H", 0.3333, 0.5, 0.2598], ["H", 0.5, 0.8333, 0.2598], ["H", 0.5, 0.3333, 0.2598], ["H", 0.6667, 0.6667, 0.2598], ["H", 0.8333, 0.0, 0.2598], ["H", 0.6667, 0.1667, 0.2598], ["H", 0.8333, 0.5, 0.2598], ["H", 0.0, 0.8333, 0.2598], ["H", 0.0, 0.3333, 0.2598], ["O", 0.5268, 0.3452, 0.7421], ["O", 0.7953, 0.8815, 0.8159], ["O", 0.3267, 0.1584, 0.9644], ["O", 0.6434, 0.22, 0.7242], ["O", 0.013, 0.6574, 0.7518], ["O", 0.433, 0.0525, 0.8179], ["B", 0.6279, 0.0027, 0.8963], ["Dy", 0.2843, 0.8977, 0.931], ["O", 0.5908, 0.3599, 0.9185], ["B", 0.7756, 0.6439, 0.87], ["B", 0.0012, 0.7755, 0.9044], ["O", 0.3689, 0.6558, 0.7389], ["B", 0.239, 0.4307, 0.832], ["O", 0.8959, 0.6676, 0.7062], ["O", 0.7296, 0.4819, 0.8742], ["O", 0.8248, 0.6915, 0.6407], ["B", 0.7377, 0.5486, 0.811], ["O", 0.3825, 0.9124, 0.7732], ["O", 0.4256, 0.4537, 0.7709], ["O", 0.9957, 0.9764, 0.9669], ["B", 0.9206, 0.5954, 0.7275], ["O", 0.044, 0.6707, 0.9182], ["O", 0.5618, 0.2325, 0.874], ["B", 0.9915, 0.4031, 0.8392], ["O", 0.8481, 0.4485, 0.724], ["O", 0.9953, 0.0581, 0.7828], ["O", 0.5108, 0.0234, 0.9029], ["O", 0.2993, 0.0179, 0.7354], ["O", 0.1142, 0.845, 0.8793], ["B", 0.5946, 0.3739, 0.8865], ["O", 0.1384, 0.8466, 0.968], ["Dy", 0.5837, 0.8091, 0.8364], ["O", 0.6689, 0.3345, 0.9646], ["O", 0.3019, 0.1535, 0.6414], ["O", 0.4988, 0.2643, 0.6914], ["B", 0.2074, 0.8404, 0.666], ["O", 0.3644, 0.7852, 0.8183], ["Dy", 0.3639, 0.3572, 0.6722], ["O", 0.6488, 0.9924, 0.8666], ["O", 0.6905, 0.8201, 0.6412], ["O", 0.5122, 0.0116, 0.6421], ["B", 0.9993, 0.3205, 0.753], ["O", 0.7302, 0.4116, 0.8226], ["B", 0.783, 0.3116, 0.7349], ["B", 0.7695, 0.7667, 0.6553], ["O", 0.5966, 0.9778, 0.8059], ["O", 0.3643, 0.5098, 0.8158], ["O", 0.0863, 0.428, 0.7703], ["B", 0.3754, 0.5824, 0.7167], ["O", 0.1564, 0.2014, 0.6958], ["B", 0.8942, 0.971, 0.7991], ["O", 0.1393, 0.3225, 0.6403], ["B", 0.0087, 0.3271, 0.6519], ["O", 0.1993, 0.3103, 0.8478], ["B", 0.4455, 0.9347, 0.8033], ["B", 0.8162, 0.4944, 0.8473], ["O", 0.0434, 0.8866, 0.9252], ["B", 0.1436, 0.957, 0.8601], ["Dy", 0.2378, 0.6551, 0.7747], ["B", 0.3292, 0.6152, 0.8966], ["O", 0.2898, 0.7138, 0.892], ["O", 0.417, 0.6041, 0.8743], ["B", 0.0677, 0.2559, 0.7024], ["O", 0.456, 0.9682, 0.9635], ["B", 0.9642, 0.5533, 0.9361], ["O", 0.668, 0.3356, 0.6405], ["B", 0.8825, 0.7911, 0.7059], ["O", 0.9029, 0.2694, 0.832], ["B", 0.4712, 0.1227, 0.8937], ["B", 0.3183, 0.9919, 0.7631], ["B", 0.5487, 0.2753, 0.7186], ["Dy", 0.1679, 0.7151, 0.8476], ["B", 0.7033, 0.3825, 0.937], ["O", 0.4846, 0.4824, 0.9628], ["O", 0.313, 0.1922, 0.8257], ["O", 0.0439, 0.9969, 0.6409], ["Dy", 0.6674, 0.171, 0.8334], ["O", 0.3496, 0.1082, 0.905], ["O", 0.4299, 0.4812, 0.7189], ["O", 0.2578, 0.7631, 0.682], ["O", 0.2919, 0.5131, 0.9193], ["Dy", 0.1255, 0.0727, 0.7415], ["O", 0.3324, 0.5806, 0.6876], ["B", 0.4674, 0.4921, 0.7993], ["O", 0.1961, 0.9576, 0.6758], ["O", 0.1588, 0.7987, 0.6382], ["Dy", 0.3603, 0.3104, 0.9325], ["O", 0.0539, 0.2569, 0.7334], ["O", 0.8644, 0.7265, 0.8919], ["O", 0.8763, 0.7125, 0.9637], ["O", 0.5999, 0.544, 0.8111], ["O", 0.1949, 0.3741, 0.9619], ["O", 0.8612, 0.1983, 0.6414], ["O", 0.3143, 0.6412, 0.9639], ["O", 0.8482, 0.2582, 0.7519], ["B", 0.9629, 0.6428, 0.7812], ["O", 0.2555, 0.0399, 0.7842], ["B", 0.2187, 0.1929, 0.8453], ["O", 0.1926, 0.9344, 0.8337], ["B", 0.7249, 0.9948, 0.9487], ["O", 0.8033, 0.1275, 0.9624], ["O", 0.3318, 0.6699, 0.6411], ["O", 0.4793, 0.4159, 0.8821], ["O", 0.004, 0.3104, 0.6844], ["O", 0.6722, 0.8656, 0.9632], ["B", 0.2667, 0.5136, 0.9497], ["B", 0.4656, 0.4302, 0.744], ["B", 0.3039, 0.6737, 0.6698], ["O", 0.9431, 0.8922, 0.7267], ["O", 0.8202, 0.6024, 0.7851], ["O", 0.7952, 0.7994, 0.6846], ["O", 0.9497, 0.4954, 0.8531], ["O", 0.7057, 0.9901, 0.9181], ["O", 0.4947, 0.4961, 0.6398], ["O", 0.0643, 0.6694, 0.8018], ["B", 0.174, 0.0338, 0.6534], ["O", 0.0132, 0.5272, 0.9621], ["O", 0.0126, 0.4599, 0.6416], ["Dy", 0.6546, 0.1836, 0.6689], ["O", 0.8359, 0.4467, 0.9246], ["B", 0.0022, 0.855, 0.9554], ["B", 0.5148, 0.5536, 0.8754], ["B", 0.2997, 0.058, 0.8149], ["O", 0.1349, 0.0787, 0.8642], ["O", 0.6487, 0.6602, 0.8668], ["O", 0.1461, 0.4871, 0.8342], ["O", 0.8371, 0.6406, 0.8393]]}, "definitions": "The barrier for holes is the channel's valence edge less the insulator's, and that for electrons is the insulator's conduction edge less the channel's. By our own rule, the glass's valence edge passes over one filled level for every 20 anions, which in oxides usually puts it 0.2 to 0.7 eV under the highest, and with nitrogen can put it further. Its conduction edge passes over up to as many empty levels that are spread over fewer than ten atoms.", "run_times": ["r²SCAN and HSE06 on the channel's crystal in our DFT code (8 atoms): 8 s on 16 vCPUs (Intel Xeon).", "melt, quench and vibrations of the glass with PET-MAD, 6 runs (125 atoms): 2,394 to 2,657 s each on 4 vCPUs (AMD EPYC).", "r²SCAN relaxation of the glass in our DFT code, 6 runs (125 atoms): 428 to 557 s each on 16 vCPUs (AMD EPYC, Intel Xeon).", "levels of the glass in our DFT code, once with HSE06 and twice with dielectric-dependent PBE0, 6 runs (125 atoms): 253 to 632 s each on 16 vCPUs (AMD EPYC, Intel Xeon).", "melt and quench of the insulator on the channel with PET-MAD, 10 runs (295 atoms): 1,075 to 2,042 s each on 16 vCPUs (AMD EPYC, Intel Xeon).", "r²SCAN relaxation of the stack in our DFT code, 10 runs (391 atoms): 254 to 559 s each on 16 vCPUs (AMD EPYC, Intel Xeon)."]}